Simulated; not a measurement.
{"formula": "Nb5B6", "space_group": "Cmmm", "property": "relaxed structure and formation energy", "method": {"name": "r²SCAN", "program": "dft", "known_error": "On alloys and other crystals with few anions or none in our tests, it missed measured formation enthalpies by 0.05 eV per atom and volumes by 1.5% on average."}, "notes": ["A learned potential took the relaxation's first steps, and DFT finished it. No distortion of lower symmetry was looked for, except any that an order of spins or orbitals brings, so the crystal may be unstable against one.", "The hull is built from a list of measured and predicted phases of these elements, in the same method. Most of those were relaxed by a learned potential and then loosely by DFT, which in a few left the potential's cell as it was.", "In our tests the cohesive energies of 22 transition metals missed by 0.4 eV per atom on average, and a compound carries its elements' errors in proportion.", "The states at the Fermi level are averaged over about 0.1 eV.", "A label such as Nb1 counts that element's sites, in the structure's order.", "The formation energy is relative to bcc Nb and α-rhombohedral B.", "Our list of phases has no other structure of this formula, so none was compared."], "values": {"formation_energy_eV_per_atom": -0.842, "energy_above_hull_meV_per_atom": 0, "cohesive_energy_eV_per_atom": 7.14, "band_gap_eV": 0.0, "states_at_fermi_level_per_eV_per_atom": 0.27, "unenhanced_sommerfeld_coefficient_mJ_per_K2_per_mol_of_atoms": 0.63, "density_g_per_cm3": 7.4, "volume_Å3_per_atom": 10.81, "magnetic_order": "none", "dimensions_of_bonding": 3, "is_polar": false, "nearest_neighbours_Å": {"B–B": 1.81, "Nb–B": 2.37}, "neighbours": {"Nb1": "12 B (8 at 2.46 and 4 at 2.49 Å) and 8 Nb (4 at 3.04, 2 at 3.16 and 2 at 3.30 Å)", "Nb2": "7 B (2 at 2.37, 4 at 2.40 and 1 at 2.58 Å) and 10 Nb at 2.93 to 3.30 Å", "Nb3": "7 B (4 at 2.41, 2 at 2.43 and 1 at 2.57 Å) and 10 Nb at 2.93 to 3.30 Å", "B1": "2 B at 1.89 Å (114° apart) and 7 Nb (4 at 2.41, 2 at 2.43 and 1 at 2.58 Å)", "B2": "2 B at 1.85 Å (117° apart) and 7 Nb (4 at 2.40, 2 at 2.49 and 1 at 2.57 Å)", "B3": "3 B (1 at 1.81 and 2 at 1.85 Å) and 6 Nb (2 at 2.37 and 4 at 2.46 Å)"}, "lowest_mixture_of_other_formulas": [{"formula": "Nb3B4", "space_group": "Immm", "share_of_atoms": 0.636, "formation_energy_eV_per_atom": -0.837, "structure_is_from": "the Materials Project"}, {"formula": "NbB", "space_group": "Cmcm", "share_of_atoms": 0.364, "formation_energy_eV_per_atom": -0.851, "structure_is_from": "the Materials Project"}], "energy_above_that_mixture_meV_per_atom": 0}, "structure": {"cell": {"a": 3.155, "b": 22.804, "c": 3.304}, "sites": [["Nb", "2a", 0, 0, 0], ["Nb", "4i", 0, 0.3858, 0], ["Nb", "4j", 0, 0.1943, 0.5], ["B", "4i", 0, 0.2726, 0], ["B", "4j", 0, 0.0818, 0.5], ["B", "4j", 0, 0.4604, 0.5]], "relaxed_in": "r²SCAN", "before_relaxation": {"source": "a calculated one from the Materials Project", "space_group": "Cmmm", "cell": {"a": 3.167, "b": 22.891, "c": 3.317}, "sites": [["Nb", "2a", 0, 0, 0], ["Nb", "4i", 0, 0.3858, 0], ["Nb", "4j", 0, 0.1943, 0.5], ["B", "4i", 0, 0.2725, 0], ["B", "4j", 0, 0.0816, 0.5], ["B", "4j", 0, 0.4604, 0.5]]}}, "notes_on_the_results": {"notes": ["The relaxed crystal is itself among the listed phases, one from the Materials Project, and the Materials Project or the COD lists a sample in its space group.", "No lower state came from starting with parallel spins."]}, "run_times": {"relaxation_and_ground_state": ["r²SCAN single point, 2 runs (11 atoms): 10 s (432 k-points, light settings) and 33 s (100 k-points, spin-polarised) on 4 vCPUs (Intel Xeon).", "r²SCAN single point, 3 runs (11 atoms): from 4 s (880 k-points) to 12 s (432 k-points, spin-polarised, light settings) on 16 vCPUs (AMD EPYC), summing to 21 s.", "r²SCAN relaxation (11 atoms, 495 k-points, 7 steps): 16 s on 16 vCPUs (AMD EPYC).", "r²SCAN single point with band energies (11 atoms, 560 k-points, bands at 429 k-points): 7 s on 16 vCPUs (AMD EPYC).", "Together these used 15 vCPU-minutes."]}}